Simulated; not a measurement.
{"formula": "MgGaCrS4", "space_group": "Imma", "property": "magnetic ordering temperature, exchange couplings and magnons", "method": {"name": "r²SCAN fit to collinear orders' energies, with a classical Monte Carlo", "program": "The DFT code and UppASD 6.0.2", "known_error": "On insulators in our tests, it came within a quarter of the measured ordering temperature for 8 of 17, and was mostly too high."}, "notes": ["The couplings are from the energies of collinear orders, with the relaxed crystal held. 14 runs were made, in cells of up to 28 atoms. The k-meshes have 24 to 48 points.", "The magnons are from linear spin-wave theory without anisotropy.", "The Curie–Weiss temperature is much rougher than an ordering temperature, and can have the wrong sign where couplings compete.", "A coupling's neighbours are the number of such pairs that an atom of its first site has, on average.", "With the same couplings, quantum spins S would have mean-field and Curie–Weiss temperatures (S + 1)/S times as large as these classical ones.", "For Cr, Mn, Fe and Ni, r²SCAN's couplings are about 1.2 to 2.2 times too strong (judging by Alaei et al., arXiv:2504.15764). Classical spins order too low, which partly hides that in the temperature.", "The remaining notes are on the crystal's structure and ground state.", "r²SCAN can choose the wrong magnetic order, or give one to a crystal that really has none."], "caution": "The crystal's structure or ground state is in some doubt; see the notes after the results.", "structure": {"cell": {"a": 7.219, "b": 7.23, "c": 10.283}, "sites": [["Mg", "4e", 0, 0.25, 0.6262], ["Ga", "4c", 0.25, 0.25, 0.25], ["Cr", "4a", 0, 0, 0], ["S", "8h", 0, 0.0209, 0.2353], ["S", "8i", 0.2248, 0.25, 0.0103]], "relaxed_in": "r²SCAN", "starting_structure": "a calculated one from the Alexandria database"}, "values": {"neel_temperature_K": 76, "mean_field_temperature_K": 130, "curie_weiss_temperature_K": 38, "model_keeps_the_order": true, "magnon_bandwidth_meV": 41, "fastest_magnon_speed_km_per_s": 6.1, "slowest_magnon_speed_km_per_s": 3.7, "mean_spins_with_what_they_induce_μB": {"Cr": 3.0}, "chief_couplings": [{"pair": "Cr–Cr", "distance_Å": 3.62, "neighbours": 2, "spins": "parallel", "J_meV": 12.6}, {"pair": "Cr–Cr", "distance_Å": 6.28, "neighbours": 4, "spins": "opposed", "J_meV": -1.8}, {"pair": "Cr–Cr", "distance_Å": 7.22, "neighbours": 2, "spins": "parallel", "J_meV": -1.4}, {"pair": "Cr–Cr", "distance_Å": 7.22, "neighbours": 2, "spins": "parallel", "J_meV": -0.4}, {"pair": "Cr–Cr", "distance_Å": 7.25, "neighbours": 4, "spins": "opposed", "J_meV": -0.9}, {"pair": "Cr–Cr", "distance_Å": 7.25, "neighbours": 4, "spins": "opposed", "J_meV": -0.2}]}, "ground_state": {"method": "r²SCAN", "program": "dft", "energy_above_hull_meV_per_atom": 60, "magnetic_order": "antiferromagnetic"}, "notes_on_the_results": {"notes": ["They are fitted to E = −Σ J e·e over pairs of unit vectors, so a positive J favours parallel spins. There are 6 couplings, out to 7.2 Å, which take in those of longer bonds. The fit misses the energies by 0.24 meV per spin, where those energies span 33 meV per spin.", "All of one atom's couplings add up to: Cr +33.5 meV. In such a sum each counts as positive where it favours this order. In the model, parallel spins lie 12 meV per spin above this order, with the structure held.", "In the model this order is stable against every small turn, so no spiral, canting or other order lies lower.", "The remaining notes are on the crystal's structure and ground state.", "Without a U, the gap in r²SCAN of a compound with moments on an open d shell can be several times too narrow."]}, "run_times": {"this_property": ["r²SCAN single point, 5 runs (spin-polarised): from 10 s (14 atoms, 48 k-points) to 26 s (28 atoms, 24 k-points) on 4 vCPUs (AMD EPYC), summing to 91 s.", "r²SCAN single point, 9 runs (28 atoms, 24 k-points, spin-polarised): 6 to 21 s each on 16 vCPUs (AMD EPYC), summing to 1.9 min.", "UppASD, classical Heisenberg Monte Carlo temperature scan with the model's ground state and spin waves (4 spins and 36 couplings per cell, supercells of some thousands of spins): 33 s on 16 vCPUs (AMD EPYC).", "Together these used 45 vCPU-minutes."]}}